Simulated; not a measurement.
{"formula": "C22H16Cl2CuN8O8", "space_group": "P-1", "property": "Bader charges", "method": {"name": "r²SCAN+rVV10, with Bader's analysis of the density", "program": "our DFT code", "known_error": "In our tests on over 100 crystals, our DFT code's and VASP's mean charges of an element differed by 0.01 e in the median, and by about 0.3 e at most, in perchlorates, where our DFT code's match a calculation with all the electrons."}, "notes": ["Sites are numbered by element in the order of the structure's list, and are given only where an element's atoms differ by 0.05 e or more.", "A Bader charge is not an oxidation state: in a salt it's usually smaller, and in an alloy it also counts how the atoms share the space.", "Our own script averages the atoms' charges, and gives any maximum of the density on a bond between two like atoms of a non-metal or metalloid to those atoms.", "The remaining notes are on the crystal's structure and ground state.", "Without a U, the gap in r²SCAN+rVV10 of a compound with moments on an open d shell can be several times too narrow.", "r²SCAN+rVV10 can choose the wrong magnetic order, or give one to a crystal that really has none."], "caution": "The crystal's structure or ground state is in some doubt; see the notes after the results.", "structure": {"cell": {"a": 7.329, "b": 8.921, "c": 9.683, "alpha": 93.07, "beta": 108.46, "gamma": 103.46}, "sites": [["Cu", "1a", 0, 0, 0], ["C", "2i", 0.049, 0.8092, 0.2329], ["C", "2i", 0.1354, 0.7431, 0.3551], ["C", "2i", 0.1615, 0.219, 0.8459], ["C", "2i", 0.2877, 0.5202, 0.1269], ["C", "2i", 0.3174, 0.6252, 0.0334], ["C", "2i", 0.3584, 0.4208, 0.7373], ["C", "2i", 0.3416, 0.7829, 0.4166], ["C", "2i", 0.3585, 0.9488, 0.2332], ["C", "2i", 0.4551, 0.8859, 0.3548], ["C", "2i", 0.4513, 0.4975, 0.2417], ["C", "2i", 0.4866, 0.2905, 0.9453], ["O", "2i", 0.0061, 0.2124, 0.1686], ["O", "2i", 0.032, 0.633, 0.642], ["O", "2i", 0.145, 0.9085, 0.6683], ["O", "2i", 0.2013, 0.2157, 0.4169], ["N", "2i", 0.1603, 0.9116, 0.1731], ["N", "2i", 0.221, 0.1437, 0.9594], ["N", "2i", 0.3276, 0.3149, 0.8313], ["N", "2i", 0.4191, 0.1852, 0.0218], ["H", "2i", 0.0471, 0.6632, 0.4036], ["H", "2i", 0.1396, 0.4517, 0.1149], ["H", "2i", 0.1987, 0.6486, 0.9444], ["H", "2i", 0.2301, 0.4351, 0.6518], ["H", "2i", 0.3839, 0.0805, 0.6001], ["H", "2i", 0.4129, 0.7344, 0.5132], ["H", "2i", 0.4413, 0.0313, 0.1822], ["H", "2i", 0.4249, 0.4131, 0.3142], ["Cl", "2i", 0.007, 0.2206, 0.3204]], "relaxed_in": "r²SCAN+rVV10", "starting_structure": "a measured one from the Crystallography Open Database"}, "values": {"mean_charges_e": {"Cu": 1.18, "C": 0.31, "O": -1.06, "N": -1.02, "H": 0.12, "Cl": 3.3}, "charges_of_unlike_sites_e": {"C1": 0.54, "C2": 0.02, "C3": 1.01, "C4": -0.01, "C5": 0.01, "C6": 0.38, "C7": -0.01, "C8": 0.51, "C9": -0.01, "C10": 0.04, "C11": 0.92, "N1": -1.3, "N2": -0.76, "N3": -1.36, "N4": -0.66, "H1": 0.11, "H2": 0.1, "H3": 0.14, "H4": 0.14, "H5": 0.13, "H6": 0.09, "H7": 0.17, "H8": 0.11}, "mean_basin_volumes_Å3": {"Cu": 9.9, "C": 9.9, "O": 17.3, "N": 12.7, "H": 5.7, "Cl": 5.4}}, "ground_state": {"method": "r²SCAN+rVV10", "program": "our DFT code", "energy_above_hull_meV_per_atom": 538, "magnetic_order": "ferromagnetic", "kind_of_order_is_decided_in_this_method": false}, "notes_on_the_results": {"notes": ["The remaining notes are on the crystal's structure and ground state.", "The magnetic order is undecided, since the lowest states are too close to rank with confidence. The spins lie 7.3 Å or more apart and hardly couple, so they would be paramagnetic at all but the lowest temperatures."]}, "run_times": {"this_property": ["Our DFT code, r²SCAN+rVV10 single point with Bader charges (57 atoms, 80 k-points, spin-polarised): 3.9 min on 16 vCPUs (Intel Xeon)."]}}